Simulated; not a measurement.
{"formula": "Sc2IrAuGa4", "space_group": "Amm2", "property": "Mössbauer parameters", "of": {"nucleus": "193Ir"}, "method": {"name": "r²SCAN", "program": "dft", "known_error": "These runs use's own PAW data, which differ from the ground state's."}, "notes": ["Spin–orbit coupling is left out, which can move the gradients at and beside Ir and Au. In our tests it moved some heavy elements' by next to nothing, and Bi's in Bi₂Se₃ by over half."], "values": {"sites": {"Ir": {"isomer_shift_mm_per_s": 0.19, "quadrupole_splitting_mm_per_s": 1.87, "Vzz_1e21_V_per_m2": 12.1, "asymmetry": 0.06, "Vzz_axis": "along a"}}}, "structure": {"cell": {"a": 6.588, "b": 4.231, "c": 9.805}, "sites": [["Sc", "2a", 0, 0, 0], ["Sc", "2b", 0.5, 0, 0.1678], ["Ir", "2a", 0, 0, 0.2858], ["Au", "2b", 0.5, 0, 0.8789], ["Ga", "4c", 0.1958, 0, 0.7093], ["Ga", "4c", 0.2936, 0, 0.4536]], "relaxed_in": "r²SCAN", "starting_structure": "a calculated one from the Open Quantum Materials Database"}, "ground_state": {"method": "r²SCAN", "program": "dft", "energy_above_hull_meV_per_atom": 20, "magnetic_order": "none"}, "notes_on_the_results": {"notes": ["The parameters are for atoms at rest. Velocities are for the γ ray of 73 keV. The splitting has the sign of eQVzz, for the ground level's tabulated quadrupole moment Q of +751 mb (Stone, IAEA, INDC(NDS)-0833, 2021).", "By Löwdin's projections in the DFT code, Ir's d orbitals hold 8.12 electrons, and dxy + dx²−y² − (dxz + dyz)/2 − dz² is +0.08, with z along the axis of Vzz. These counts move charge from anions to cations, so they compare only between sites with like neighbours, and to about 0.03 electron. A positive imbalance makes Vzz more positive, but uneven p orbitals, which aren't counted, often outweigh it.", "The isomer shift is against Ir metal, from the density at the nucleus by a straight line that is fitted to the measured shifts of 7 sites. So few sites make the known error itself unsure, and five of them are complex ions, which we calculated in salts of our own choice."]}, "run_times": {"this_property": ["r²SCAN single point with electric field gradients (8 atoms, 3,000 k-points): 72 s on 4 vCPUs (Intel Xeon).", "r²SCAN single point with electric field gradients on a coarser k-mesh as a check (8 atoms, 1,350 k-points): 2.1 min on 4 vCPUs (Intel Xeon).", "r²SCAN single point (8 atoms, 648 k-points): 53 s on 4 vCPUs (AMD EPYC).", "Together these used 17 vCPU-minutes."]}}